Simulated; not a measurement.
{"formula": "Sb2O5", "space_group": "C2/c", "property": "relaxed structure and ground state", "method": {"name": "BLYP", "program": "dft", "in_general": "The crystal is relaxed with density functional theory in a plane-wave PAW code, using BLYP, a GGA functional, with spin. DFT starts from a learned potential's guess (PET-MAD or PET-OMat) where that lies near the starting structure, and from the starting structure too where the guess goes far. A few collinear magnetic orders are tried wherever a moment survives, and the relaxation keeps the starting symmetry unless such an order lowers it. All this is at 0 K, for perfectly ordered crystals, without zero-point energy, spin–orbit coupling, a Hubbard U or long-range dispersion forces.", "caveats": ["This is the usual monoclinic Sb₂O₅. An early report has it as cubic."]}, "values": {"volume_Å3_per_atom": 12.56, "density_g_per_cm3": 6.11, "formation_energy_eV_per_atom": -1.103, "band_gap_eV": 0.36, "least_direct_gap_eV": 0.43, "magnetic_order": "none"}, "structure": {"cell": {"a": 13.054, "b": 4.97, "c": 5.571, "beta": 103.33}, "sites": [["Sb", "8f", 0.138, 0.238, 0.2846], ["O", "4e", 0, 0.4133, 0.25], ["O", "8f", 0.1026, 0.0849, 0.9551], ["O", "8f", 0.2021, 0.4212, 0.6219]], "relaxed_in": "BLYP", "starting_structure": "a measured one from the Crystallography Open Database", "before_relaxation": {"space_group": "C2/c", "cell": {"a": 12.646, "b": 4.782, "c": 5.425, "beta": 103.91}, "sites": [["Sb", "8f", 0.1378, 0.2409, 0.2798], ["O", "4e", 0, 0.4194, 0.25], ["O", "8f", 0.1029, 0.0853, 0.949], ["O", "8f", 0.2029, 0.4201, 0.6248]]}}, "measured": ["Measured at an unlisted temperature: a = 12.646 Å, b = 4.782 Å, c = 5.425 Å and β = 103.91° (Jansen, Acta Crystallographica B, 1979; COD 9011205). The relaxed volume is 10.4% larger. In the measured cell, the relaxed fractional coordinates put every atom within 0.04 Å of its measured place."], "notes_on_the_results": {"notes": ["Relaxed Sb₂O₅: space group C2/c, 14 atoms in the primitive cell, 12.56 Å³ per atom, 6.11 g/cm³", "Neighbours: Sb has 6 O at 1.94 to 2.18 Å [SbO₆ octahedron, uneven bonds, angles 77 to 96°]. O1 has 2 Sb at 1.97 Å (127° apart). O2 has 2 Sb at 1.94 and 1.97 Å (138° apart). O3 has 3 Sb (1 at 2.08 and 2 at 2.18 Å). The shortest Sb–Sb distance is 3.33 Å.", "Formation energy: −1.103 eV per atom, from rhombohedral Sb (space group R-3m) and O₂ molecules.", "Magnetism: no moments survive from a start with parallel spins.", "Band gap (BLYP): 0.36 eV, indirect, from a point near k = (0.25, 0, −0.16) to Γ. At their nearest, the two edges' k-points lie 0.20 Å⁻¹ apart. The least direct gap is 0.43 eV, at Γ. Here k is in the reciprocal axes of the conventional cell."]}, "run_times": {"this_calculation": ["BLYP single point, 4 runs (14 atoms): from 5 s (75 k-points, light settings) to 10 s (243 k-points) on 4 vCPUs (AMD EPYC), summing to 29 s.", "BLYP relaxation (14 atoms, 120 k-points, 7 steps): 6 s on 16 vCPUs (AMD EPYC).", "BLYP single point with band energies (14 atoms, 147 k-points, bands at 237 k-points): 9 s on 16 vCPUs (Intel Xeon).", "BLYP single point with band energies, 2 runs (14 atoms, 147 k-points): 7 s (bands at 20 k-points) and 8 s (bands at 24 k-points) on 4 vCPUs (AMD EPYC).", "Together these used 6.9 vCPU-minutes."]}}